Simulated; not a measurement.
{"property": "XPS core-level shifts at a defect", "host": "Hf₀.₅Zr₀.₅O₂ in hafnia's polar orthorhombic form, with Hf and Zr in alternate (001) planes", "formula": "HfZrO4", "space_group": "Pc", "defect": "N on a site of O next to Si on a site of Hf", "symbol": "N_O–Si_Hf(+3)", "charge": 3, "series": ["Core-level shifts of N in Hf₀.₅Zr₀.₅O₂ in hafnia's polar orthorhombic form, with Hf and Zr in alternate (001) planes", "Core-level shifts of Si in Hf₀.₅Zr₀.₅O₂ in hafnia's polar orthorhombic form, with Hf and Zr in alternate (001) planes", "Core-level shifts of the host's atoms around a guest on a site of O next to Si on a site of Hf in Hf₀.₅Zr₀.₅O₂ in hafnia's polar orthorhombic form, with Hf and Zr in alternate (001) planes"], "method": "Every value is calculated by DFT, and not measured, in the plane-wave PAW program VASP 6.6.1. The cell has 144 sites, on a lattice from r²SCAN in our DFT code, with one mean-value k-point, a cutoff of 410 eV and the PAW files Hf_sv_GW, N, O, Si_GW and Zr_sv. The start is the lowest state of this charge in an earlier search of many sites, shapes and spins, in r²SCAN and HSE06. Its relaxation is in the meta-GGA r²SCAN, as a closed shell. That state's bonds, charges and core levels are used to choose at most three atoms, within 5.5 Å of the defect. On that structure, r²SCAN, the screened hybrid HSE06 and the GGA PBEsol give each one's binding energy as the difference of two total energies (ΔSCF), without and with a whole core hole. Its electron leaves the cell, the valence electrons relax, and the atoms and the other core electrons are held. The hole has no spin, and there is no spin–orbit coupling. Such an energy holds a constant of the PAW file, so only its shift is given, from a reference in the same supercell. Our own code aligns each cell with the perfect one by its far atoms' core levels, and takes out the potential of a charged defect's images, as Kumagai and Oba's point charges (Phys. Rev. B 89, 195205) in the crystal's calculated static permittivity. Bader charges are from critic2, with the smooth valence density summed in the whole density's basins, so they can differ from all-electron ones. The warm-ups start from neutral atoms' density, which in a charged cell draws a harmless warning from VASP's mixer (BRMIX).", "definitions": "A positive shift is to a higher binding energy. It's that between two peaks of one sample, with one Fermi level, in the limit of few defects. A defect that moves the Fermi level also moves all the peaks together, which isn't counted. A charged defect's own potential is counted, with no screening by free carriers or by a nearby defect of the other sign. The initial-state part is from the Kohn–Sham core level in the ground state, and the screening part is the rest, which is negative where the electrons screen the hole better than at the reference. The final state is the one that an SCF with a closed shell reached, and there are no satellites, widths or intensities. Few atoms lie beside a dilute defect, so a shift doesn't show that its peak could be seen. A small v is a vacancy.", "lab_check": "This method missed its lab check, whose mark was a mean miss of 25%. On 36 shifts of a host's atom with one or two known bonds changed, r²SCAN's mean miss was 0.63 eV, or 56% of the measured shifts' mean size (59% in HSE06 and 52% in PBEsol). Of the 34 that were measured at 0.3 eV or more, it gave 33 the right sign and 1 almost no shift, but it gave the smaller shift of Si–H in silicon the wrong sign. All are lines of O, C, Si, Ge or As, so no metal's line was checked, and none was measured at a lone defect in a bulk crystal. They are of the same bond at a surface, at an interface or in a film, where its strain, screening and charge differ. Our shift was too large in 13 of the 14 where our defect was charged (mostly O–H), and too small in 15 of the 22 where it was neutral. On 6 shifts between two forms of a guest, mostly in heavily doped or implanted samples, r²SCAN's mean miss was 2.55 eV (89%), with every sign right. Most of that miss is from two shifts in SiO₂ between forms of opposite charge, which it made about 2.5 times too large.", "known_error": "In our tests in r²SCAN, a cell about twice as large moved 35 shifts at 16 charged defects by a mean 0.02 eV (1.5% of their mean size) and at most 0.08, and 12 shifts at 6 neutral ones by a mean 0.04 eV (6%) and at most 0.15, at a deep defect in silicon. A cutoff of 600 eV with harder PAW files for the light elements moved 20 shifts by a mean 0.01 eV (0.7%). Like atoms' core levels in the perfect cells differ by up to 0.04 eV, and mostly by under 0.01, so a shift of under 0.1 eV means little. Searching 61 defects again, with three times the random moves, found a lower state at 7 of their 183 stable charges (4%).", "notes": ["In our tests on a few gas molecules, the frozen core of this PAW file for Si made Si 2p shifts about 10% larger than all-electron ΔSCF's in PySCF with bonds to F or Cl, and about 20% with bonds to O."], "lines": [{"line": "N 1s", "atom": "N1", "which": "the defect's own N", "neighbours_in_r²SCAN": "2 O at 1.46 to 1.47 Å and 1 Si at 1.81 Å", "Bader_charge_in_r²SCAN_e": -0.39, "against": "the line of N_O(-1) in the same crystal", "shift_eV": {"r²SCAN": 6.28, "HSE06": 6.37, "PBEsol": 5.95}, "agreement_between_methods": "The three methods agree on the sign. They span 0.42 eV, or 7% of their mean size.", "parts_in_r²SCAN_eV": {"initial_state": 5.56, "screening": 0.72}, "alignment_and_images_included_in_r²SCAN_eV": 0.49, "reference_sites_in_r²SCAN": [{"neighbours": "2 Hf at 2.09 to 2.18 Å, 2 Zr at 2.10 to 2.17 Å and 4 O at 2.57 to 2.69 Å", "Bader_charge_e": -1.66}]}, {"line": "Si 2p", "atom": "Si2", "which": "the defect's own Si", "neighbours_in_r²SCAN": "4 O at 1.69 to 1.80 Å and 1 N at 1.81 Å", "Bader_charge_in_r²SCAN_e": 3.16, "against": "the line of Si_Hf(0) in the same crystal", "shift_eV": {"r²SCAN": 0.24, "HSE06": 0.24, "PBEsol": 0.22}, "agreement_between_methods": "The three methods agree on the sign. They span 0.02 eV, or 9% of their mean size.", "parts_in_r²SCAN_eV": {"initial_state": 0.53, "screening": -0.29}, "alignment_and_images_included_in_r²SCAN_eV": 0.41, "reference_sites_in_r²SCAN": [{"neighbours": "4 O at 1.62 to 1.71 Å and 1 Zr at 2.93 Å", "Bader_charge_e": 3.17}]}, {"line": "O 1s", "atom": "O4", "which": "the O whose bonds the defect changes most, or one of several such, which is on or near a site of its own, 1.5 Å from the nearest part of the defect", "neighbours_in_r²SCAN": "1 N at 1.47 Å, 1 Hf at 2.12 Å and 1 Zr at 2.35 Å", "Bader_charge_in_r²SCAN_e": -0.9, "against": "the line of O on the same kind of site in the perfect crystal", "shift_eV": {"r²SCAN": 2.21, "HSE06": 2.27, "PBEsol": 2.15}, "shift_from_the_mean_line_of_all_its_sites_eV": {"r²SCAN": 1.99, "HSE06": 2.03, "PBEsol": 1.93}, "agreement_between_methods": "The three methods agree on the sign. They span 0.12 eV, or 5% of their mean size.", "parts_in_r²SCAN_eV": {"initial_state": 2.11, "screening": 0.1}, "alignment_and_images_included_in_r²SCAN_eV": 0.35, "reference_sites_in_r²SCAN": [{"share": 0.25, "neighbours": "2 Hf at 2.12 to 2.24 Å and 2 Zr at 2.15 to 2.26 Å", "Bader_charge_e": -1.34, "shift_from_the_mean_eV": 0.21}, {"share": 0.25, "neighbours": "2 Hf at 2.13 to 2.25 Å and 2 Zr at 2.13 to 2.26 Å", "Bader_charge_e": -1.34, "shift_from_the_mean_eV": 0.23}, {"is_this_atom's": true, "share": 0.25, "neighbours": "2 Hf at 2.04 to 2.13 Å and 1 Zr at 2.17 Å", "Bader_charge_e": -1.32, "shift_from_the_mean_eV": -0.22}, {"share": 0.25, "neighbours": "2 Zr at 2.04 to 2.16 Å and 1 Hf at 2.13 Å", "Bader_charge_e": -1.32, "shift_from_the_mean_eV": -0.22}]}], "structure_in_r²SCAN": {"shape": "One N lies between the sites, with 2 O at 1.46 to 1.47 Å and 1 Si at 1.81 Å. One Si lies 0.80 Å from a 7-fold site of Hf, with 4 O at 1.69 to 1.80 Å and 1 N at 1.81 Å. A 3-fold site of O is empty, 1.64 Å from the N and 2.70 Å from the Si. Those two atoms are 1.81 Å apart. The empty site of O is of kind 3 of 4, which has 2 Hf at 2.04 to 2.13 Å and 1 Zr at 2.17 Å in the perfect crystal.", "largest_force_eV_per_Å": 0.03, "triplet_above_the_closed_shell_at_this_structure_and_k_point_eV": 3.78, "nearest_and_most_shifted_atoms": {"columns": "atom, x, y and z (Å from the defect's middle), Bader charge (e), and initial-state shift (eV; Hf 4f, N 1s, O 1s, Si 2p and Zr 3d) from its own site in the perfect crystal, or for one of the defect's own atoms from its reference", "rows": ["N1 0.545 0.344 0.307 -0.39 +5.56", "Si2 0.132 -1.413 0.199 +3.16 +0.53", "O3 0.805 0.485 1.735 -0.90 +2.04", "O4 1.859 0.440 -0.335 -0.90 +2.11", "O5 -1.023 -1.701 1.402 -1.47 +0.77", "O6 1.209 -1.992 -1.000 -1.48 +0.82", "O7 -1.217 -1.551 -0.961 -1.47 +0.73", "O8 1.367 -1.999 1.371 -1.45 +0.78", "O9 -1.333 3.150 -1.030 -1.36 +0.70", "Hf10 -2.553 2.137 0.316 +2.63 +0.40", "Zr11 -0.040 2.154 -2.464 +2.65 +0.44", "O12 -3.179 0.417 -0.512 -1.32 +0.50", "O13 -1.823 1.060 1.946 -1.31 +0.51", "O14 -0.660 -3.957 -0.490 -1.33 +0.43", "O15 -1.821 1.088 -3.045 -1.32 +0.41", "O16 1.281 3.032 -1.059 -1.34 +0.52", "Zr17 -0.128 2.141 2.752 +2.69 +0.63"]}, "references": {"N_O(-1)": "One N lies on a 4-fold site of O, with 2 Hf at 2.09 to 2.18 Å, 2 Zr at 2.10 to 2.17 Å and 4 O at 2.57 to 2.69 Å. The site of O that holds N is of kind 1 of 4, which has 2 Hf at 2.12 to 2.24 Å and 2 Zr at 2.15 to 2.26 Å in the perfect crystal.", "Si_Hf(0)": "One Si lies between the sites, with 4 O at 1.62 to 1.71 Å and 1 Zr at 2.93 Å. A 7-fold site of Hf is empty, 1.30 Å from the Si."}, "primitive_cell_Å": ["0.0000 5.0511 0.0000", "-0.0077 0.0000 5.0781", "5.2654 0.0000 -0.0080"], "supercell_matrix": [[-2, 1, -1], [1, -2, -1], [-1, -2, 1]], "nearest_image_Å": 12.5}, "run_times": ["r²SCAN relaxation in VASP, with core levels and a triplet's single point, 3 runs (144 atoms): 950 to 1,362 s each on 16 vCPUs (AMD EPYC, Intel Xeon).", "r²SCAN relaxation of the perfect cell in VASP, with core levels (144 atoms): 748 s on 16 vCPUs (AMD EPYC).", "r²SCAN single point in VASP, and its Bader charges in critic2, 4 runs (144 atoms): 155 to 322 s each on 16 vCPUs (AMD EPYC, Intel Xeon).", "r²SCAN single points without a core hole and with each, in VASP, from a semilocal warm-up, 4 runs (144 atoms): 381 to 1,071 s each on 16 vCPUs (AMD EPYC, Intel Xeon).", "HSE06 single point without a core hole, in VASP, from a semilocal warm-up, 4 runs (144 atoms): 1,198 to 1,847 s each on 16 vCPUs (AMD EPYC, Intel Xeon).", "HSE06 single point with a core hole, in VASP, from a semilocal warm-up, 9 runs (144 atoms): 953 to 1,879 s each on 16 vCPUs (AMD EPYC, Intel Xeon).", "PBEsol single points without a core hole and with each, in VASP, from a semilocal warm-up, 4 runs (144 atoms): 263 to 595 s each on 16 vCPUs (AMD EPYC).", "PBEsol single point without a core hole, in VASP, from a semilocal warm-up (144 atoms): 122 s on 16 vCPUs (AMD EPYC)."]}